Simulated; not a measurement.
{"formula": "BaCeCu2Cl8", "space_group": "P-3", "property": "spin–orbit splittings at the band edges", "method": {"name": "r²SCAN with spin–orbit coupling", "program": "dft", "known_error": "In our tests on 11 semiconductors with no atom heavier than tellurium, r²SCAN's split-off energies were typically 5% under the measured ones (in Carrier and Wei, arXiv:cond-mat/0403409), while its gaps are usually too narrow, and its spin splittings have had only one test against measurement (Sakano et al., arXiv:1205.3005)."}, "notes": ["The bands, and so the gap, were made self-consistent with spin–orbit coupling, with no atom moved.", "The crystal has an inversion, which with time reversal keeps every level twofold, so no band's spins are split.", "Coordinates of k are in the reciprocal axes of the conventional cell.", "The remaining notes are on the crystal's structure and ground state.", "r²SCAN binds monovalent Cu in halides too weakly against divalent Cu and the metal, by 0.3 to 0.5 eV for each Cu atom in our tests against measurement. So it makes the real CuCl, CuBr and CuI unstable, and halides with less Cu too stable.", "r²SCAN+rVV10 puts Cu's and Ag's filled d levels too high, so such a compound's gap is typically 1 to 2 eV too narrow, and can close."], "values": {"r²SCAN_gap_without_the_coupling_eV": 0.52, "r²SCAN_gap_with_the_coupling_eV": 0.42, "valence_top_at": "near k = (0.41, −0.3, 0.41)", "conduction_bottom_at": "Γ", "valence_spin_splitting_meV": 0, "valence_spin_splitting_coefficient_α_eV_Å": 0, "conduction_spin_splitting_meV": 0, "conduction_spin_splitting_coefficient_α_eV_Å": 0}, "structure": {"cell": {"a": 6.136, "c": 9.276}, "sites": [["Ba", "1a", 0, 0, 0], ["Ce", "1b", 0, 0, 0.5], ["Cu", "2d", "1/3", "2/3", 0.2326], ["Cl", "2d", "1/3", "2/3", 0.9933], ["Cl", "6g", 0.0174, 0.337, 0.6854]], "relaxed_in": "r²SCAN+rVV10", "starting_structure": "a calculated one from the Alexandria database"}, "ground_state": {"method": "r²SCAN+rVV10", "program": "dft", "energy_above_hull_meV_per_atom": 104, "magnetic_order": "none"}, "notes_on_the_results": {"notes": ["Without the coupling, neither edge is a threefold level that lies clear of the other bands, so no split-off energy is given."]}, "run_times": {"this_property": ["r²SCAN single point, 2 runs (12 atoms): 19 s (36 k-points) and 40 s (144 k-points) on 4 vCPUs (Intel Xeon).", "r²SCAN single point with band energies (12 atoms, 81 k-points, bands at 90 k-points): 11 s on 16 vCPUs (Intel Xeon).", "r²SCAN single point with band energies (12 atoms, 81 k-points, bands at 23 k-points): 30 s on 4 vCPUs (Intel Xeon).", "r²SCAN+SOC single point with band energies (12 atoms, 48 k-points, with a search for the band edges over many further k-points): 26 s on 16 vCPUs (Intel Xeon).", "Together these used 16 vCPU-minutes."]}}